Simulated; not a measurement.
{"formula": "SrHfO3", "space_group": "R-3c", "property": "phonon spectrum", "method": {"name": "harmonic phonons by finite displacements in r²SCAN", "program": "Our DFT code for the forces and phonopy 4.13 for the interpolation, with our own scripts for the force constants and sums", "known_error": "In our tests of r²SCAN, 11 of 136 crystals with a measured structure had an imaginary mode, and in 7 crystals whose lowest mode was at 20i to 73i cm⁻¹, VASP's lay within 9 cm⁻¹ of it."}, "notes": ["The force constants are from frozen waves at 8 distinct wavevectors, on a superlattice that is at least 16 Å across.", "The LO–TO splitting is from Born charges and ε∞ found by perturbation theory in our DFT code with r²SCAN.", "The zone's boundary is listed only where a wave doubles the cell.", "The dispersion's lines are in the reciprocal axes of the conventional cell, and run from Γ up to the wave that doubles the primitive cell. A point with * is interpolated, which is least sure for the lowest branches, and can make a real mode imaginary. At ζ = 0 the longitudinal modes have their shift for that direction. A mode with * that lies below the lowest calculated one may be the interpolation's own error.", "A negative frequency is an imaginary one.", "Wavevectors q are in the reciprocal axes of the conventional cell.", "The values leave out spin–orbit coupling.", "The remaining notes are on the crystal's structure and ground state.", "The gap in r²SCAN is typically 20 to 30% too narrow, by our tests."], "caution": "Some of these results are doubtful; see the notes after them.", "values": {"has_imaginary_modes": true, "most_imaginary_frequency_cm-1": -32, "most_imaginary_at": "Γ", "highest_frequency_cm-1": 825, "optical_frequencies_at_gamma_cm-1": [-32, -32, 62, 93, 130, 130, 162, 162, 183, 183, 199, 214, 214, 219, 246, 268, 268, 311, 378, 418, 418, 525, 549, 549, 597, 597, 825], "frequencies_at_zone_boundary_cm-1": {"q = (0, 1/2, 1)": [61, 66, 85, 85, 107, 108, 112, 114, 123, 165, 169, 170, 198, 224, 234, 256, 284, 297, 319, 325, 337, 354, 429, 443, 514, 523, 537, 602, 757, 798], "q = (1/2, 0, 1/2)": [69, 69, 77, 77, 97, 97, 113, 113, 149, 149, 183, 183, 202, 202, 217, 217, 272, 272, 320, 320, 364, 364, 439, 439, 564, 564, 573, 573, 778, 778], "q = (0, 0, 3/2)": [85, 85, 92, 92, 92, 92, 162, 162, 162, 162, 175, 175, 210, 210, 210, 210, 271, 271, 362, 362, 362, 362, 390, 390, 573, 573, 573, 573, 775, 775]}, "dispersion_cm-1": {"(ζ, 0, 0)": {"ζ = 0": [-32, -32, 0, 0, 0, 62, 93, 130, 140, 162, 162, 183, 199, 205, 214, 219, 223, 246, 268, 311, 378, 418, 418, 424, 525, 549, 597, 597, 718, 825], "ζ = 3/4": [74, 80, 81, 97, 98, 102, 125, 132, 141, 154, 161, 194, 200, 212, 237, 238, 274, 280, 303, 317, 348, 387, 420, 422, 530, 568, 576, 582, 757, 794], "ζ = 3/2": [61, 66, 85, 85, 107, 108, 112, 114, 123, 165, 169, 170, 198, 224, 234, 256, 284, 297, 319, 325, 337, 354, 429, 443, 514, 523, 537, 602, 757, 798]}, "(ζ, ζ, 0)": {"ζ = 0": [-32, -32, 0, 0, 0, 62, 93, 130, 140, 162, 162, 183, 199, 205, 214, 219, 223, 246, 268, 311, 378, 418, 418, 424, 525, 549, 597, 597, 718, 825], "ζ = 1/24*": [-34, -21, 16, 27, 34, 65, 93, 130, 137, 159, 161, 185, 201, 207, 214, 219, 223, 248, 269, 311, 377, 417, 419, 426, 525, 549, 596, 597, 719, 825], "ζ = 1/3*": [65, 69, 83, 93, 95, 102, 104, 126, 146, 157, 170, 173, 200, 200, 236, 270, 282, 294, 304, 317, 347, 352, 439, 442, 523, 542, 568, 587, 775, 782], "ζ = 1/2": [61, 66, 85, 85, 107, 108, 112, 114, 123, 165, 169, 170, 198, 224, 234, 256, 284, 297, 319, 325, 337, 354, 429, 443, 514, 523, 537, 602, 757, 798]}, "(0, 0, ζ)": {"ζ = 0": [-32, -32, 0, 0, 0, 93, 123, 130, 130, 162, 162, 183, 183, 214, 214, 219, 246, 268, 268, 311, 361, 378, 418, 418, 549, 549, 597, 597, 707, 825], "ζ = 3/4*": [47, 47, 78, 78, 82, 99, 111, 148, 148, 163, 163, 192, 192, 211, 219, 219, 251, 296, 296, 298, 376, 386, 405, 405, 551, 551, 591, 591, 720, 813], "ζ = 3/2": [85, 85, 92, 92, 92, 92, 162, 162, 162, 162, 175, 175, 210, 210, 210, 210, 271, 271, 362, 362, 362, 362, 390, 390, 573, 573, 573, 573, 775, 775]}}, "density_of_states": {"bin_width_cm-1": 50, "percent_of_modes": [1, 16, 14, 11, 11, 9, 7, 5, 7, 0, 5, 8, 0, 0, 1, 5, 1], "percent_imaginary": 0.1}, "mean_frequency_cm-1": null, "zero_point_energy_meV_per_atom": null, "vibrational_entropy_J_per_K_mol_atoms": null, "isochoric_heat_capacity_J_per_K_mol_atoms": null}, "structure": {"cell": {"a": 5.8, "c": 14.106}, "sites": [["Sr", "6a", 0, 0, 0.25], ["Hf", "6b", 0, 0, 0], ["O", "18e", 0.4371, 0, 0.25]], "relaxed_in": "r²SCAN", "starting_structure": "a calculated one from the Open Quantum Materials Database"}, "ground_state": {"method": "r²SCAN", "program": "our DFT code", "energy_above_hull_meV_per_atom": 0, "magnetic_order": "none"}, "notes_on_the_results": {"notes": ["There are imaginary modes at 1 of the 8 wavevectors that were calculated. The lowest calculated mode is 32i cm⁻¹ at Γ. It has 84% of its kinetic energy on O and 16% on Sr. O moves furthest. So the crystal would distort at 0 K, unless zero-point motion prevents it. Heat can make such a structure stable, which harmonic phonons can't show.", "The optical frequencies at Γ are without the shift of the longitudinal modes, which takes none above the highest.", "The sums over the modes don't count as values, since they need every mode to be real. With every imaginary mode, which is 0.1% of all, taken as a real one of the same size, the sums over the zone give a mean frequency of 294 cm⁻¹, a zero-point energy of 54.6 meV per atom, and at 298 K an entropy of 25.2 and a heat capacity of 20.5 J/(K·mol of atoms). The lowest gap in the spectrum runs from 443 to 514 cm⁻¹."]}, "run_times": {"this_property": ["Our DFT code, r²SCAN single point, 30 runs: from 5 s (10 atoms, 4×4×4 k-mesh) to 28 s (20 atoms, 32 k-points) on 4 vCPUs (AMD EPYC), summing to 9.0 min.", "Our DFT code, r²SCAN single point, 33 runs (40 atoms, 16 k-points): 10 to 19 s each on 16 vCPUs (AMD EPYC), summing to 8.8 min.", "Our DFT code, r²SCAN DFPT permittivity and Born charges with their ground state (10 atoms, 4×4×4 k-mesh, further k-points of its own for the field's response): 18 s on 4 vCPUs (AMD EPYC).", "phonopy, phonon spectrum and thermal properties from given force constants (10 atoms): 4 s on 4 vCPUs (Intel Xeon).", "phonopy, phonon density of states from given force constants (10 atoms): 3 s on 4 vCPUs (Intel Xeon).", "phonopy, phonon dispersion from given force constants (10 atoms): 3 s on 4 vCPUs (Intel Xeon).", "Together these used 3.0 vCPU-hours."]}}